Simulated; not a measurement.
{"material": "amorphous Ta₉₃Ge₇ oxide", "family": "optical oxide films and glasses", "design": {"base": "Ta", "second": "Ge", "second_percent": 7, "third": null, "third_percent": 0, "fourth": null, "fourth_percent": 0}, "nominal_atomic_percent": {"Ge": 2.02, "O": 71.14, "Ta": 26.84}, "method": "One cell of this glass, which learned potentials quenched from the melt and DFT then relaxed. One cell's values scatter about the glass's. Springs kept the hot anions from pairing. So fast a quench leaves more disorder than a real glass has, and the composition may really crystallise or unmix. VASP then calculated the cells in r²SCAN+rVV10 at one k-point, without spin. A cell counts as relaxed if no force is over 0.15 eV/Å. A learned potential proposes how the ions follow a strain or a field, and directions in which it slides are pinned. That can leave one cell's modulus a fifth too high. The moduli are Voigt's averages, an upper bound. Neighbours are counted within 1.32 times the cation's usual distance to its three nearest anions, and their means are over the cations. The mean bond length averages each kind of bond's median. The formation energy is from the elements' crystals and molecules, whose runs had their own cutoff and k-meshes, with no correction. The electrons' responses are plain r²SCAN's. The spectrum is of independent electrons on a finer mesh, with the empty bands raised by HSE06's shift. Tauc's line is fitted where α is 30,000 to 200,000 per cm, and no gap is given where it ends well below the cells' lowest transitions. The index is at 633 nm, from ε∞ in a finite field, with that spectrum's dispersion.", "check_against_measurements": {"summary": "Against measurements on dense films and bulk glasses of oxides and oxynitrides, this method's mean error, and its root-mean-square error in a change, were: density 1% low and 5% (45 cases); Young's modulus 18% low and 21% (29 cases); index 1% high and 3% (34 cases); dielectric constant κ 3% low and 37% (76 cases); Tauc gap 13% low and 23% (31 cases, and 1 with no value). Over amorphous materials of all sorts, they were 1% high and 2% for 50 bond lengths, and 1% high and 13% for 53 coordination numbers. No formation energy or thermal conductivity was compared.", "properties": {"density": {"bar": "met", "least_change_taken_as_resolved": "12%"}, "Young's modulus": {"bar": "missed, with an error in a change of 21% (23% among films), against a bar of 11% and 64% for predicting no change", "least_change_taken_as_resolved": "26%"}, "refractive index": {"bar": "missed, with an error in a change of 4.1% among films, against a bar of 3.5% and 19% for predicting no change", "least_change_taken_as_resolved": "7%"}, "dielectric constant κ": {"bar": "missed, with an error in a change of 37% (45% among films), against a bar of 15% and 90% for predicting no change", "least_change_taken_as_resolved": "57%"}, "Tauc gap": {"bar": "missed, with an error in a change of 23%, against a bar of 9% and 39% for predicting no change", "least_change_taken_as_resolved": "26%"}, "mean bond length": {"bar": "missed, with an error in a change of 2.7% among films, against a bar of 2% and 22% for predicting no change", "least_change_taken_as_resolved": "4%"}, "mean coordination number": {"bar": "missed, with an error in a change of 13% (15% among films), against a bar of 10% and 69% for predicting no change", "least_change_taken_as_resolved": "17%"}}}, "atoms_in_the_cell": {"Ge": 2, "O": 69, "Ta": 26}, "density_g_per_cm3": 7.189, "mean_coordination": 5.536, "mean_bond_length_angstrom": 1.935, "formation_energy_ev_per_atom": -2.922, "static_dielectric_constant": 18.604, "refractive_index": 2.055, "tauc_gap_ev": 4.656, "electronic_dielectric_constant": 4.053, "hse06_gap_between_levels_at_gamma_ev": 4.778, "failures": ["It gave no elastic constants. They came out unstable, which this method's noise can cause."], "structure_from_the_learned_potential": {"cubic_cell_side_angstrom": 11.35, "positions_angstrom": {"Ge": [[0.678, 5.531, 9.532], [7.85, 8.083, 0.363]], "O": [[4.352, 9.504, 1.846], [6.429, 5.888, 6.048], [3.846, 1.649, 10.594], [0.796, 2.485, 4.947], [8.326, 8.51, 1.949], [3.739, 9.416, 10.483], [9.991, 3.075, 10.489], [1.363, 2.472, 9.699], [9.981, 2.575, 7.295], [10.369, 1.774, 1.644], [2.205, 5.842, 8.746], [6.58, 11.103, 3.561], [10.265, 0.743, 9.446], [1.293, 9.316, 7.952], [5.932, 8.216, 4.135], [4.334, 10.259, 4.464], [2.108, 5.864, 2.117], [6.552, 2.889, 6.961], [8.415, 9.316, 10.645], [0.539, 0.99, 7.345], [10.834, 7.208, 1.795], [4.559, 6.957, 7.857], [4.059, 3.815, 9.049], [3.532, 0.782, 7.661], [5.966, 0.089, 5.984], [1.143, 0.593, 3.176], [2.195, 3.026, 7.331], [1.632, 5.215, 5.719], [11.069, 7.454, 4.616], [0.945, 5.088, 11.204], [8.281, 6.419, 11.328], [5.302, 4.962, 3.759], [7.875, 3.988, 4.776], [2.197, 0.087, 0.786], [8.392, 0.674, 11.331], [11.13, 4.446, 8.555], [10.827, 11.144, 5.239], [1.576, 2.602, 1.515], [4.27, 4.101, 6.082], [4.298, 1.099, 2.345], [6.318, 8.91, 6.561], [7.453, 0.298, 8.675], [10.772, 9.608, 2.999], [8.548, 9.046, 4.562], [8.604, 0.861, 6.005], [9.861, 2.331, 4.108], [8.924, 6.242, 3.406], [0.036, 7.106, 10.092], [5.983, 5.491, 9.717], [2.051, 8.997, 3.435], [5.745, 5.304, 1.26], [10.18, 4.9, 5.421], [5.905, 2.344, 4.388], [3.756, 7.453, 5.134], [1.937, 10.46, 5.658], [3.781, 6.501, 10.87], [2.052, 8.277, 0.57], [7.355, 3.28, 11.071], [0.205, 9.6, 10.432], [9.674, 9.667, 8.436], [6.118, 8.061, 0.108], [4.173, 7.098, 2.247], [3.902, 3.639, 1.144], [11.119, 4.25, 2.922], [11.015, 7.115, 7.511], [2.945, 3.98, 3.646], [2.026, 11.288, 9.404], [8.563, 3.704, 1.95], [3.422, 1.655, 5.03]], "Ta": [[1.991, 10.142, 10.877], [1.008, 6.695, 0.925], [6.896, 5.08, 11.258], [5.344, 7.363, 6.166], [10.969, 2.502, 8.919], [10.49, 1.573, 5.723], [7.099, 1.148, 6.973], [0.8, 10.386, 4.023], [3.229, 1.845, 1.001], [8.816, 10.951, 9.756], [8.952, 2.406, 0.531], [3.878, 8.655, 3.563], [4.068, 5.722, 9.199], [1.92, 11.101, 7.394], [4.86, 0.814, 4.141], [2.597, 3.451, 5.501], [4.299, 8.192, 0.498], [3.952, 5.056, 2.411], [3.06, 2.223, 8.876], [9.66, 8.064, 3.251], [9.255, 4.427, 3.619], [0.3, 2.453, 2.888], [0.039, 6.15, 5.893], [6.82, 9.734, 4.783], [11.148, 8.6, 8.786], [6.048, 4.074, 5.271]]}}, "structure_relaxed_by_dft": {"cubic_cell_side_angstrom": 11.121, "positions_angstrom": {"Ge": [[0.685, 5.358, 9.05], [7.636, 7.826, 0.111]], "O": [[4.333, 9.365, 1.888], [6.315, 5.825, 6.128], [3.839, 1.342, 10.795], [0.606, 2.387, 4.976], [8.137, 8.574, 1.591], [3.567, 9.399, 10.188], [10.183, 2.805, 10.386], [1.67, 2.793, 9.905], [8.976, 2.15, 7.054], [10.1, 1.753, 1.938], [2.313, 5.582, 8.48], [6.393, 10.856, 3.655], [10.201, 0.745, 9.123], [1.682, 9.463, 8.042], [5.899, 8.295, 4.366], [3.975, 10.055, 4.61], [2.016, 5.654, 2.24], [6.373, 2.896, 6.955], [8.271, 8.776, 9.952], [0.213, 0.93, 6.997], [10.488, 7.098, 1.288], [4.687, 6.974, 7.989], [4.173, 3.649, 8.966], [3.8, 0.602, 7.912], [5.911, 0.249, 6.064], [1.533, 0.795, 2.976], [1.998, 2.397, 7.447], [1.434, 4.881, 5.685], [11.029, 7.197, 3.821], [0.815, 5.213, 10.797], [8.101, 6.143, 0.072], [4.723, 5.012, 4.039], [7.259, 4.077, 4.325], [1.797, 0.049, 0.544], [8.654, 0.34, 0.029], [10.987, 4.062, 8.205], [10.511, 11.071, 4.518], [1.315, 2.76, 1.432], [3.95, 4.022, 6.287], [4.091, 0.952, 2.579], [6.647, 8.829, 6.668], [7.492, 0.22, 8.632], [10.762, 9.509, 2.525], [8.656, 8.897, 4.336], [8.322, 0.206, 5.726], [9.415, 2.58, 4.188], [8.593, 6.304, 3.075], [10.991, 6.927, 9.085], [5.911, 5.218, 9.89], [2.089, 8.745, 3.354], [5.682, 4.967, 1.556], [9.554, 5.164, 5.33], [5.32, 2.438, 4.493], [3.762, 7.358, 5.29], [1.535, 10.209, 5.56], [3.592, 6.337, 10.801], [1.887, 8.212, 0.396], [7.314, 2.879, 10.779], [11.017, 9.467, 9.953], [9.62, 9.552, 7.763], [5.892, 7.923, 11.078], [4.1, 6.963, 2.208], [3.761, 3.376, 1.297], [10.863, 4.424, 3.133], [0.076, 7.4, 6.528], [2.635, 3.472, 3.666], [1.644, 0.532, 9.07], [8.427, 3.83, 1.658], [3.088, 1.257, 5.476]], "Ta": [[1.741, 10.015, 10.258], [1.067, 6.567, 0.923], [6.916, 4.66, 0.248], [5.42, 7.415, 6.25], [0.242, 2.226, 8.786], [9.996, 1.422, 5.567], [7.251, 1.227, 7.063], [0.936, 10.286, 3.69], [2.877, 1.646, 1.334], [8.997, 10.489, 9.494], [8.963, 2.173, 0.455], [3.932, 8.405, 3.634], [4.129, 5.59, 9.162], [2.08, 0.245, 6.962], [4.792, 0.64, 4.323], [2.43, 3.232, 5.521], [4.123, 8.187, 0.466], [3.847, 4.899, 2.436], [3.301, 2.013, 9.122], [9.52, 8.053, 2.791], [8.841, 4.504, 3.474], [0.296, 2.613, 2.996], [0.022, 6.031, 5.237], [7.143, 9.763, 5.013], [0.005, 8.531, 8.055], [5.741, 4.026, 5.475]]}}, "run_times": ["melt and quench on the learned potential PET-MAD-S 1.6 (with VASP's single points, to correct its pressure), 6 runs (97 atoms): 5,132 to 7,922 s each on 4 vCPUs (AMD EPYC).", "r²SCAN+rVV10 relaxation in VASP, 6 runs (97 atoms): 498 to 4,452 s each on 16 vCPUs (AMD EPYC, Intel Xeon).", "r²SCAN response to a field in VASP, 4 runs (97 atoms): 1,584 to 2,979 s each on 16 vCPUs (AMD EPYC, Intel Xeon).", "r²SCAN+rVV10 force constants in VASP, 4 runs (97 atoms): 929 to 1,106 s each on 16 vCPUs (AMD EPYC).", "r²SCAN+rVV10 elastic constants in VASP, 5 runs (97 atoms): 1,385 to 2,416 s each on 16 vCPUs (AMD EPYC, Intel Xeon).", "HSE06 levels in VASP, 4 runs (97 atoms): 218 to 401 s each on 16 vCPUs (AMD EPYC, Intel Xeon).", "r²SCAN optical spectrum in VASP, 4 runs (97 atoms): 626 to 962 s each on 16 vCPUs (AMD EPYC).", "r²SCAN+rVV10 elastic constants in VASP, with no result: 1,621 s on 16 vCPUs (Intel Xeon)."]}